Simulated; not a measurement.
{"formula": "SrCu", "space_group": "P6_3/mmc", "property": "Bader charges", "method": {"name": "r²SCAN+rVV10, with Bader's analysis of the density", "program": "our DFT code", "known_error": "In our tests on over 100 crystals, our DFT code's and VASP's mean charges of an element differed by 0.01 e in the median, and by about 0.3 e at most, in perchlorates, where our DFT code's match a calculation with all the electrons."}, "notes": ["A Bader charge is not an oxidation state: in a salt it's usually smaller, and in an alloy it also counts how the atoms share the space.", "Our own script averages the atoms' charges, and gives any maximum of the density on a bond between two like atoms of a non-metal or metalloid to those atoms.", "Electrons between the atoms, as in an electride, count as an atom's unless the density has a maximum there."], "caution": "The crystal's structure or ground state is in some doubt; see the notes after the results.", "structure": {"cell": {"a": 4.274, "c": 15.474}, "sites": [["Sr", "4f", "1/3", "2/3", 0.6214], ["Cu", "2b", 0, 0, 0.25], ["Cu", "2c", "1/3", "2/3", 0.25]], "relaxed_in": "r²SCAN+rVV10", "starting_structure": "a calculated one from the Materials Project"}, "values": {"mean_charges_e": {"Sr": 0.9, "Cu": -0.9}, "mean_basin_volumes_Å3": {"Sr": 34.8, "Cu": 26.4}}, "ground_state": {"method": "r²SCAN+rVV10", "program": "our DFT code", "energy_above_hull_meV_per_atom": 0, "magnetic_order": "none"}, "notes_on_the_results": {"notes": ["The remaining notes are on the crystal's structure and ground state.", "Only estimates put some other structures of this formula higher, so one may still be lower. They rest on stored DFT results in our DFT code's r²SCAN, shifted by a fit to the scale of our DFT code's r²SCAN+rVV10. Only the shift depends on structures that a learned potential relaxed."]}, "run_times": {"this_property": ["Our DFT code, r²SCAN+rVV10 single point with Bader charges (8 atoms, 576 k-points): 26 s on 4 vCPUs (AMD EPYC)."]}}